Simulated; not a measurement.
{"formula": "Rb2SbB3O8", "space_group": "P2_1/c", "property": "electric field gradients and quadrupole couplings", "method": {"name": "r²SCAN", "program": "dft", "known_error": "In our tests on 74 crystals, 83 quadrupole couplings of various elements lay typically 10% from the measured ones, and within 25% four times in five, though small ones can be far off."}, "notes": ["The gradients are for atoms at rest. Vzz is the tensor's principal value of largest size. A coupling is the size of eQVzz/h, for the isotope's tabulated quadrupole moment Q (Stone, IAEA, INDC(NDS)-0833, 2021). A site's number counts its element's sites in the structure's order.", "Spin–orbit coupling is left out, which can move the gradients at and beside Sb. In our tests it moved some heavy elements' by next to nothing, and Bi's in Bi₂Se₃ by over half.", "The remaining notes are on the crystal's structure and ground state.", "The gap in r²SCAN is typically 20 to 30% too narrow, by our tests."], "caution": "Some of these results are doubtful; see the notes after them.", "values": {"sites": {"Rb1": {"Vzz_1e21_V_per_m2": 6.4, "asymmetry": 0.69, "isotope": "87Rb", "quadrupole_coupling_size_MHz": 20.6, "highest_NQR_line_MHz": 11.1}, "Rb2": {"Vzz_1e21_V_per_m2": -4.53, "asymmetry": 0.68, "isotope": "87Rb", "quadrupole_coupling_size_MHz": 14.6, "highest_NQR_line_MHz": 7.85}, "Sb": {"Vzz_1e21_V_per_m2": -14.1, "asymmetry": 0.25, "Vzz_axis": "towards a neighbouring O", "isotope": "121Sb", "quadrupole_coupling_size_MHz": 185, "highest_NQR_line_MHz": 54.9}, "B1": {"Vzz_1e21_V_per_m2": -0.36, "asymmetry": 0.36, "isotope": "11B", "quadrupole_coupling_size_MHz": 0.352, "highest_NQR_line_MHz": 0.18}, "B2": {"Vzz_1e21_V_per_m2": 2.65, "asymmetry": 0.12, "isotope": "11B", "quadrupole_coupling_size_MHz": 2.6, "highest_NQR_line_MHz": 1.3}, "B3": {"Vzz_1e21_V_per_m2": 2.47, "asymmetry": 0.06, "isotope": "11B", "quadrupole_coupling_size_MHz": 2.43, "highest_NQR_line_MHz": 1.21}, "O1": {"Vzz_1e21_V_per_m2": 8.66, "asymmetry": 0.34, "isotope": "17O", "quadrupole_coupling_size_MHz": 5.36, "highest_NQR_line_MHz": 1.57}, "O2": {"Vzz_1e21_V_per_m2": 11.8, "asymmetry": 0.45, "isotope": "17O", "quadrupole_coupling_size_MHz": 7.27, "highest_NQR_line_MHz": 2.1}, "O3": {"Vzz_1e21_V_per_m2": 9.24, "asymmetry": 0.58, "isotope": "17O", "quadrupole_coupling_size_MHz": 5.72, "highest_NQR_line_MHz": 1.62}, "O4": {"Vzz_1e21_V_per_m2": 10.5, "asymmetry": 0.57, "isotope": "17O", "quadrupole_coupling_size_MHz": 6.52, "highest_NQR_line_MHz": 1.85}, "O5": {"Vzz_1e21_V_per_m2": 11.7, "asymmetry": 0.41, "isotope": "17O", "quadrupole_coupling_size_MHz": 7.23, "highest_NQR_line_MHz": 2.1}, "O6": {"Vzz_1e21_V_per_m2": 10.2, "asymmetry": 1.0, "isotope": "17O", "quadrupole_coupling_size_MHz": 6.29, "highest_NQR_line_MHz": 1.67}, "O7": {"Vzz_1e21_V_per_m2": 8.28, "asymmetry": 0.77, "isotope": "17O", "quadrupole_coupling_size_MHz": 5.13, "highest_NQR_line_MHz": 1.41}, "O8": {"Vzz_1e21_V_per_m2": 8.4, "asymmetry": 0.13, "isotope": "17O", "quadrupole_coupling_size_MHz": 5.2, "highest_NQR_line_MHz": 1.55}}}, "structure": {"cell": {"a": 5.97, "b": 11.368, "c": 11.376, "beta": 103.67}, "sites": [["Rb", "4e", 0.2103, 0.0995, 0.416], ["Rb", "4e", 0.2504, 0.0977, 0.0175], ["Sb", "4e", 0.3695, 0.6902, 0.7193], ["B", "4e", 0.0989, 0.1666, 0.7073], ["B", "4e", 0.2423, 0.7405, 0.4468], ["B", "4e", 0.3332, 0.5237, 0.2046], ["O", "4e", 0.0155, 0.736, 0.9015], ["O", "4e", 0.0479, 0.6526, 0.7068], ["O", "4e", 0.1507, 0.0499, 0.6631], ["O", "4e", 0.2907, 0.641, 0.1806], ["O", "4e", 0.3094, 0.2276, 0.7701], ["O", "4e", 0.3078, 0.6614, 0.5416], ["O", "4e", 0.4159, 0.7153, 0.8979], ["O", "4e", 0.4506, 0.5175, 0.7403]], "relaxed_in": "r²SCAN", "starting_structure": "a measured one from the Crystallography Open Database"}, "ground_state": {"method": "r²SCAN", "program": "dft", "energy_above_hull_meV_per_atom": 0, "magnetic_order": "none"}, "notes_on_the_results": {"notes": ["By Löwdin's projections, Sb's p orbital along the axis of Vzz holds 0.58 electrons, and the two across it 0.57 each on average. These counts move charge from anions to cations, so they compare only between sites with like neighbours, and to about 0.03 electron. In our tests an imbalance of under 0.2 electron followed the gradient poorly.", "Where the asymmetry is near 1, Vzz's sign and axis say little."]}, "run_times": {"this_property": ["r²SCAN single point with electric field gradients (56 atoms, 56 k-points): 36 s on 16 vCPUs (AMD EPYC).", "r²SCAN single point (56 atoms, 56 k-points): 38 s on 16 vCPUs (AMD EPYC).", "Together these used 20 vCPU-minutes."]}}